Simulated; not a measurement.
{"formula": "V3Mo2Cr", "space_group": "Cmmm", "property": "plasma frequency and Fermi velocity", "method": {"name": "r²SCAN", "program": "The DFT code and BoltzTraP2 26.3.1", "known_error": "In our tests on 28 metals, its plasma frequencies missed the measured ones by 13% in the median and were mostly too high, most of all in the magnets Fe and FeSn, at 1.7 and 2.6 times the measured."}, "notes": ["The sums over the Fermi surface are at 300 K, without spin–orbit coupling. The plasma frequency is Drude's, unscreened. All electrons are taken to have one mean free path λ, which isn't calculated. Correlations that make electrons heavier are left out.", "These are the figures of the magnetic order that is given, and can change much with that order.", "The remaining notes are on the crystal's structure and ground state.", "r²SCAN puts the magnetic metals Cr, Fe and Co too low in energy beside many of their compounds, so one that has been made can seem unstable, most of all where that element is among its competing phases.", "r²SCAN can give a metal moments that are too large, or that the real one lacks, and can choose the wrong order."], "caution": "Some of these results are doubtful; see the notes after them.", "structure": {"cell": {"a": 4.357, "b": 9.069, "c": 8.391}, "sites": [["V", "4k", 0, 0, 0.2573], ["V", "8n", 0, 0.3313, 0.2583], ["Mo", "2b", 0.5, 0, 0], ["Mo", "2c", 0.5, 0, 0.5], ["Mo", "4i", 0, 0.1664, 0], ["Cr", "4j", 0, 0.1674, 0.5]], "relaxed_in": "r²SCAN", "starting_structure": "a calculated one from the Alexandria database"}, "values": {"plasma_frequency_eV": 4.54, "rms_fermi_velocity_1e5_m_per_s": 3.72, "resistivity_times_mean_free_path_1e-16_ohm_m2": 9.75, "lowest_plasma_frequency_eV": 3.87, "highest_plasma_frequency_eV": 4.98, "resistivity_times_mean_free_path_along_best_axis_1e-16_ohm_m2": 8.32, "resistivity_times_mean_free_path_along_worst_axis_1e-16_ohm_m2": 12.7}, "ground_state": {"method": "r²SCAN", "program": "dft", "energy_above_hull_meV_per_atom": 70, "magnetic_order": "antiferromagnetic"}, "notes_on_the_results": {"notes": ["The plasma frequency is 4.98 eV along b, 4.71 along a and 3.87 along c, with a root mean square of 4.54. On their own k-mesh, these sums have 0.79 states per eV and atom at the Fermi level.", "The resistivity times λ is 8.32 × 10⁻¹⁶ Ω m² along b, 9.22 along a and 12.7 along c, with a harmonic mean of 9.75.", "A check of the slopes at some points suggests that the interpolation makes the plasma frequency about 4% too low."]}, "run_times": {"this_property": ["r²SCAN single point with band energies, 88 runs (24 atoms, 320 k-points, spin-polarised): from 93 s (bands at 48 k-points) to 7.7 min (bands at 300 k-points) on 16 vCPUs (Intel Xeon), summing to 6.4 h.", "BoltzTraP2, band interpolation and Boltzmann transport, 5 runs (24 atoms, 36 bands): from 7 s (48 irreducible k-points) to 39 s (2,002 irreducible k-points) on 4 vCPUs, summing to 79 s.", "BoltzTraP2, band interpolation and Boltzmann transport, 2 runs (24 atoms, 36 bands): 2.8 min (5,697 irreducible k-points) and 13 min (13,202 irreducible k-points) on 32 vCPUs.", "Together these used 112 vCPU-hours."]}}